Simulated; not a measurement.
{"material": "amorphous SiO₂/largely crystalline HfO₂ with an oxide layer of 50% In and 50% Li, at 3.6×10¹⁴ cations/cm²", "family": "thinner and thicker dipole layers between amorphous silica and largely crystalline hafnia", "design": {"dopant": "Li", "codopant": "In", "share": 50, "cations": 4}, "added_cations_1e14_per_cm2": {"In": 1.81, "Li": 1.81}, "method": "Learned potentials made this structure. NEP89 quenched the two films, and PET-MAD relaxed them, and then, with every mass set to 25 u, melted the middle of the stack at 5000 K, held it at 3200 K for 4.5 ps, cooled it to 1400 K in 9 ps and then to 100 K, and relaxed it. r²SCAN at 500 eV (PAW, Γ point, dipole correction) then relaxed it for up to 12 steps, towards 0.12 eV/Å. Atoms tagged 0 stayed where the potentials put them, and those tagged 2 moved as one body. The undoped stacks' and crystalline oxides' values were calculated beforehand in the DFT code, with the same PAW files. A threshold shift is the vacuum step of a blank, which is the same stack with a layer of HfO₂, less this stack's. The blank's layer has as many cations as this one. What HSE06 adds to the blank is taken from a blank with eight. No cell was tested for whether bonds still join the silica to the hafnia.", "check_against_measurements": "At this dose the method failed its check. With La, Al and Y, mean shifts from the blank were 0.165 V off, where predicting no shift gives 0.166, though the three came out in the measured order. From the stack with no layer, which wasn't the check's zero, they were 0.05 V off. The measured values were interpolated or scaled from other doses, and the other elements and quantities are unchecked at this one. No measured shift was compared for In. No measured shift was compared for Li.", "limits": "There is no silicon channel, gate metal or fixed charge, and the layer was put at the interface by hand. The potentials have no explicit long-range electrostatics. PET-MAD's energies favour large dipoles more than r²SCAN's do, so it probably exaggerates differences between layers. The slab's free faces can set its gap. The melt's height is fixed by an assumed volume for each oxide, which the added thickness mostly repeats.", "note": "This is one small glass. Its step scatters from glass to glass by 0.6 to 1.2 V, depending on the layer, so only the mean of many is a prediction. A state's shares are as the DFT code divides it among the atoms, and another division would give other shares.", "zero_of_the_shifts": "The blank only adds HfO₂ to HfO₂, which should shift nothing, yet its vacuum step lies 0.21 ± 0.05 V from that of the stack with no layer, for an unknown cause. So the zero of these shifts is unsure by about that much, and those from the blank were mostly more negative than the measured ones.", "threshold_shift_of_all_cells_V": {"mean": -0.477, "standard_error": 0.083, "cells": 128, "mean_from_the_stack_with_no_layer": -0.264}, "r2SCAN": {"vacuum_step_hafnia_less_silica_eV": -0.945, "slab_gap_eV": 3.617, "highest_filled_state_shares": {"Si": 0.0, "O": 0.95, "Hf": 0.05, "Li": 0.0, "In": 0.0}, "lowest_empty_state_shares": {"Si": 0.06, "O": 0.56, "Hf": 0.04, "Li": 0.0, "In": 0.34}, "threshold_shift_V": -0.066, "largest_force_left_eV_per_angstrom": 0.107, "dopants": {"In": {"effective_coordination_number": 3.8, "oxygen_bond_angstrom": 2.072, "share_of_its_oxygens_on_Si": 0.5, "share_of_its_oxygens_on_Hf": 0.75}, "Li": {"effective_coordination_number": 2.71, "oxygen_bond_angstrom": 1.914, "share_of_its_oxygens_on_Si": 0.43, "share_of_its_oxygens_on_Hf": 0.86}}, "Si_O_Si_bridges": 43, "oxygens_on_one_Si": 10, "O_O_bonds": 0}, "structure_from_the_learned_potentials": {"cell_angstrom": [10.5, 10.5, 27.0], "elements": "Si O Si Si Si O O O O Si O O Si O O O O O Si O O Si O O Si Si O Si O Si O O O O Si O O Si O Si O O O Si Si O Si Si Si O Si O O O Si O O O O O O O O Si O O O O O Si O O Hf O Hf O O O O O O Hf O O O Hf Hf O Hf O O Hf Hf Hf O O Hf O Hf O O Hf Hf Hf O Hf O O O Hf O O Hf Hf Hf O O O O O O Hf O O Hf O O O O O O O O O O Hf O O Hf Hf O O O O O O Li O In In Li O", "tags": "00001001110001000001110011011001110110111000011011000011100110111100100022121212221221212222211121112112212222112212212112211122222111111211111111111111", "positions_angstrom": [[8.664, 9.329, 6.163], [10.185, 8.838, 6.102], [7.684, 6.596, 6.016], [7.259, 2.282, 8.442], [8.936, 8.578, 11.091], [2.057, 10.131, 6.084], [5.978, 1.662, 7.649], [0.269, 6.199, 13.96], [3.421, 5.986, 12.101], [2.812, 2.387, 9.021], [9.453, 3.037, 5.17], [3.985, 9.291, 7.56], [4.941, 5.082, 6.19], [10.188, 0.221, 9.227], [10.035, 4.465, 7.419], [1.264, 8.725, 8.148], [8.048, 9.364, 7.683], [1.68, 3.224, 8.216], [7.469, 8.053, 8.483], [3.441, 8.672, 11.968], [3.735, 7.305, 9.643], [2.17, 9.638, 12.0], [6.226, 5.941, 5.673], [8.746, 0.332, 5.553], [5.306, 4.344, 9.074], [4.374, 6.483, 10.928], [8.416, 2.32, 7.327], [9.153, 0.936, 10.284], [4.184, 3.209, 9.17], [5.539, 1.998, 6.103], [4.389, 0.881, 5.832], [10.391, 4.13, 12.596], [10.312, 8.287, 10.286], [7.725, 1.296, 9.628], [3.386, 0.126, 6.874], [2.411, 2.05, 10.555], [0.378, 4.659, 9.926], [2.026, 5.938, 6.037], [8.851, 10.212, 11.388], [5.002, 9.03, 11.682], [6.793, 3.723, 8.966], [6.88, 1.986, 5.18], [7.811, 8.13, 5.415], [4.512, 8.522, 8.861], [0.859, 4.606, 8.333], [9.764, 2.34, 10.815], [3.028, 2.038, 12.064], [1.22, 8.806, 6.526], [9.846, 3.973, 11.047], [5.316, 5.295, 10.368], [9.922, 4.499, 5.79], [8.8, 5.603, 5.394], [1.813, 5.718, 7.638], [5.887, 7.891, 8.342], [10.137, 4.739, 14.102], [2.086, 2.905, 13.03], [5.549, 7.436, 11.725], [4.932, 5.23, 7.793], [3.539, 5.602, 5.571], [0.971, 9.112, 12.916], [5.613, 9.894, 12.88], [0.9, 5.006, 5.273], [4.991, 9.531, 10.119], [0.646, 9.416, 9.464], [7.778, 8.117, 10.058], [8.762, 7.658, 12.424], [4.967, 3.49, 5.879], [1.839, 7.519, 5.784], [2.841, 0.478, 12.681], [8.409, 1.913, 5.756], [7.998, 6.759, 7.631], [3.024, 1.074, 8.117], [6.248, 5.33, 20.305], [7.36, 3.58, 20.014], [5.271, 0.118, 17.649], [10.081, 0.078, 19.817], [7.652, 6.639, 17.138], [7.69, 1.831, 21.828], [0.789, 1.862, 18.083], [4.882, 1.828, 21.78], [10.08, 3.573, 19.812], [3.584, 0.077, 21.403], [3.379, 4.68, 14.49], [2.112, 0.077, 20.011], [7.361, 0.082, 20.015], [3.866, 10.153, 14.843], [0.996, 1.827, 20.294], [0.85, 5.473, 18.089], [0.998, 8.828, 20.296], [2.44, 8.828, 21.826], [2.439, 1.83, 21.819], [8.836, 3.578, 21.401], [0.998, 5.326, 20.294], [0.163, 3.689, 17.494], [5.914, 5.053, 13.276], [5.75, 10.382, 15.653], [6.249, 8.832, 20.303], [0.81, 7.93, 15.848], [7.376, 4.962, 16.194], [1.81, 9.902, 10.457], [4.832, 0.08, 19.82], [1.717, 7.212, 17.4], [10.302, 8.159, 14.184], [8.835, 0.08, 21.403], [7.692, 5.329, 21.83], [2.444, 2.915, 15.058], [10.134, 1.828, 21.773], [4.882, 5.329, 21.779], [2.11, 7.078, 20.012], [6.246, 1.831, 20.304], [5.759, 6.416, 15.525], [3.779, 8.213, 14.475], [3.584, 7.077, 21.404], [3.582, 3.578, 21.403], [2.023, 0.325, 17.504], [10.079, 7.076, 19.813], [4.882, 8.827, 21.776], [8.805, 9.334, 14.637], [2.439, 5.327, 21.825], [3.657, 1.431, 17.907], [6.115, 1.876, 18.142], [8.838, 7.078, 21.404], [7.692, 8.834, 21.83], [2.784, 3.624, 16.916], [4.664, 3.332, 17.657], [8.522, 4.975, 14.388], [4.831, 7.078, 19.82], [10.134, 5.326, 21.769], [4.831, 3.578, 19.821], [2.111, 3.579, 20.008], [10.134, 8.823, 21.772], [4.154, 1.859, 14.741], [1.323, 8.986, 18.216], [6.08, 8.837, 18.178], [2.0, 0.806, 15.565], [5.551, 3.05, 13.843], [8.799, 3.925, 17.115], [7.36, 7.081, 20.02], [4.351, 6.31, 14.061], [5.52, 7.01, 17.453], [0.409, 3.834, 15.289], [3.564, 6.802, 17.13], [5.826, 5.107, 18.108], [7.12, 1.964, 13.742], [5.806, 3.625, 15.937], [4.551, 2.526, 12.153], [8.718, 7.123, 18.476], [8.438, 4.736, 11.011], [7.256, 10.482, 14.124], [7.58, 5.858, 12.434], [2.085, 4.805, 12.645], [3.608, 9.659, 16.809]]}, "structure_after_r2SCAN": {"cell_angstrom": [10.5, 10.5, 27.0], "elements": "Si O Si Si Si O O O O Si O O Si O O O O O Si O O Si O O Si Si O Si O Si O O O O Si O O Si O Si O O O Si Si O Si Si Si O Si O O O Si O O O O O O O O Si O O O O O Si O O Hf O Hf O O O O O O Hf O O O Hf Hf O Hf O O Hf Hf Hf O O Hf O Hf O O Hf Hf Hf O Hf O O O Hf O O Hf Hf Hf O O O O O O Hf O O Hf O O O O O O O O O O Hf O O Hf Hf O O O O O O Li O In In Li O", "tags": "00001001110001000001110011011001110110111000011011000011100110111100100022121212221221212222211121112112212222112212212112211122222111111211111111111111", "positions_angstrom": [[8.664, 9.329, 6.163], [10.185, 8.838, 6.102], [7.684, 6.596, 6.016], [7.259, 2.282, 8.442], [8.96, 8.654, 11.064], [2.057, 10.131, 6.084], [5.978, 1.662, 7.649], [0.31, 6.347, 13.807], [3.418, 6.141, 12.074], [2.828, 2.402, 8.998], [9.453, 3.037, 5.17], [3.985, 9.291, 7.56], [4.941, 5.082, 6.19], [10.198, 0.269, 9.191], [10.035, 4.465, 7.419], [1.264, 8.725, 8.148], [8.048, 9.364, 7.683], [1.68, 3.224, 8.216], [7.469, 8.053, 8.483], [3.492, 8.818, 11.909], [3.716, 7.332, 9.625], [2.234, 9.792, 11.942], [6.226, 5.941, 5.673], [8.746, 0.332, 5.553], [5.314, 4.356, 9.076], [4.398, 6.544, 10.904], [8.416, 2.32, 7.327], [9.173, 0.992, 10.254], [4.204, 3.21, 9.134], [5.539, 1.998, 6.103], [4.389, 0.881, 5.832], [10.4, 4.203, 12.54], [10.346, 8.36, 10.289], [7.722, 1.304, 9.625], [3.386, 0.126, 6.874], [2.419, 2.119, 10.532], [0.4, 4.71, 9.909], [2.026, 5.938, 6.037], [8.871, 10.283, 11.364], [5.054, 9.137, 11.609], [6.798, 3.727, 8.963], [6.88, 1.986, 5.18], [7.811, 8.13, 5.415], [4.512, 8.522, 8.861], [0.859, 4.606, 8.333], [9.762, 2.409, 10.76], [3.095, 2.196, 12.008], [1.22, 8.806, 6.526], [9.844, 4.04, 11.009], [5.305, 5.329, 10.353], [9.922, 4.499, 5.79], [8.8, 5.603, 5.394], [1.813, 5.718, 7.638], [5.887, 7.891, 8.342], [10.164, 4.898, 14.0], [2.171, 3.104, 12.948], [5.567, 7.533, 11.659], [4.932, 5.23, 7.793], [3.539, 5.602, 5.571], [1.027, 9.289, 12.849], [5.726, 10.041, 12.73], [0.9, 5.006, 5.273], [5.013, 9.59, 10.039], [0.671, 9.475, 9.446], [7.812, 8.138, 10.046], [8.783, 7.768, 12.407], [4.967, 3.49, 5.879], [1.839, 7.519, 5.784], [2.918, 0.632, 12.625], [8.409, 1.913, 5.756], [7.998, 6.759, 7.631], [3.024, 1.074, 8.117], [6.394, 5.71, 20.101], [7.506, 3.96, 19.81], [5.433, 0.485, 17.451], [10.227, 0.458, 19.613], [7.785, 7.003, 16.941], [7.836, 2.211, 21.624], [0.934, 2.201, 17.913], [5.028, 2.208, 21.576], [10.226, 3.953, 19.609], [3.73, 0.457, 21.2], [3.37, 4.946, 14.429], [2.258, 0.457, 19.808], [7.507, 0.462, 19.811], [3.954, 10.407, 14.721], [1.142, 2.207, 20.09], [0.998, 5.815, 17.918], [1.144, 9.207, 20.092], [2.586, 9.208, 21.622], [2.585, 2.21, 21.616], [8.982, 3.958, 21.198], [1.144, 5.706, 20.091], [0.279, 4.027, 17.372], [5.909, 5.243, 13.171], [5.864, 10.652, 15.465], [6.395, 9.212, 20.099], [0.885, 8.088, 15.716], [7.457, 5.26, 16.118], [1.849, 10.005, 10.396], [4.978, 0.46, 19.617], [1.888, 7.523, 17.266], [10.35, 8.316, 14.08], [8.981, 0.46, 21.2], [7.838, 5.709, 21.627], [2.507, 3.159, 14.972], [10.28, 2.208, 21.569], [5.028, 5.709, 21.575], [2.256, 7.457, 19.809], [6.392, 2.211, 20.1], [5.9, 6.718, 15.34], [3.868, 8.476, 14.382], [3.73, 7.457, 21.201], [3.728, 3.957, 21.2], [2.157, 0.653, 17.37], [10.225, 7.456, 19.609], [5.028, 9.207, 21.572], [8.904, 9.551, 14.51], [2.585, 5.707, 21.621], [3.806, 1.784, 17.698], [6.249, 2.251, 17.953], [8.984, 7.458, 21.2], [7.838, 9.214, 21.626], [2.854, 3.949, 16.799], [4.756, 3.682, 17.484], [8.556, 5.15, 14.284], [4.977, 7.458, 19.616], [10.28, 5.706, 21.566], [4.977, 3.958, 19.617], [2.257, 3.959, 19.804], [10.28, 9.203, 21.568], [4.229, 2.125, 14.637], [1.442, 9.323, 18.017], [6.252, 9.212, 17.985], [2.081, 1.049, 15.43], [5.652, 3.249, 13.712], [8.915, 4.271, 17.005], [7.506, 7.461, 19.816], [4.377, 6.537, 14.008], [5.677, 7.394, 17.245], [0.462, 4.033, 15.183], [3.723, 7.091, 16.921], [5.981, 5.467, 17.89], [7.216, 2.168, 13.566], [5.883, 3.923, 15.764], [4.62, 2.673, 12.044], [8.854, 7.602, 18.246], [8.453, 4.828, 10.955], [7.368, 10.685, 13.942], [7.613, 5.983, 12.37], [2.08, 5.008, 12.614], [3.753, 9.973, 16.707]]}, "run_times": ["melt and quench of 2 cells with the learned potential PET-MAD, 64 runs (152 atoms): 3,425 to 6,943 s each on 4 vCPUs (AMD EPYC, Intel Xeon).", "r²SCAN relaxation, 128 runs (152 atoms): 103 to 882 s each on 16 vCPUs (AMD EPYC, Intel Xeon).", "HSE06 single point, 4 runs (152 atoms): 341 to 690 s each on 16 vCPUs (AMD EPYC, Intel Xeon)."]}